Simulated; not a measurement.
{"film": "amorphous InGaZnO₄", "defect": "an oxygen vacancy", "method": "Plane-wave PAW DFT in VASP 6.6.1, with the potentials In_d, Ga_d_GW, Zn, O and H, at 450 eV, in a periodic amorphous cell of about 72 metal atoms, made self-consistent at the one k-point (¼, ¼, ¼). Each run begins with a rough one in PBEsol, which in a charged cell gives a BRMIX warning, as it starts from neutral atoms. Every run is a single point at a structure that r²SCAN relaxed in our DFT code, in a cell that a learned potential had quenched. A defect's structure is a minimum from a search about one site. It needn't be the lowest there, nor its charge the stable one. The cell has one defect for about 100 O, and a uniform background cancels any charge. Its O are matched to the perfect film's by the least movement, which also names any vacant site, and a distance from the defect is from the nearest of that site and its H. r²SCAN and LAK are meta-GGAs, and HSE06 is a screened hybrid. A shift is a core electron's binding energy, as XPS sees it, less its element's mean in the perfect cell. An initial-state shift has no hole, and is that of the depth of r²SCAN's 1s level, for the metals too. A shift with the hole comes from the cost in total energy of taking an electron from one atom's O 1s, In 3d, Ga 2p or Zn 2p shell and out of the cell, while the valence electrons relax, without spin, and the atoms and the other core electrons are held. That cost less the 1s level's depth is set against its mean over eight O, or two atoms of that metal, drawn at random from the perfect cell, and the difference is added to the initial-state shift. A defect's cell is aligned with the perfect one on the levels of the half of the atoms that lie furthest from the defect. The atoms described are any hydroxyl's O, the nearest metal to any H on metal and, where electrons are trapped, the nearby metal or pair of metals whose spheres gain most s electrons in r²SCAN. Beside an H, those must also match the metals that hold the electrons in our DFT code. If that leaves no O or no metal, the most changed one is added, which is that within 4 Å whose 1s level the defect moves most, up or down. In, Ga and Zn count as bonded to O within 2.65, 2.35 and 2.5 Å, and to H within 2.45, 2.2 and 2.25, and H to O within 1.3.", "film's_making": "The film is modelled by 8 cubic, periodic and stoichiometric cells of 168 atoms, with no surface and no hydrogen of their own. A learned potential cooled each from a melt, at 10 K/ps from 1,900 to 700 K, at no pressure. r²SCAN relaxed the cells to zero pressure, though a cube keeps a shear stress of about 1 GPa, and aged them: it put a vacancy (neutral, and +2) or a proton at each O, or a hydride beside each metal atom, relaxed, undid that and relaxed again, and kept any form that was over 0.04 eV lower with no O–O or metal–metal bond. A wider search can still find lower ones. A sputtered or ALD film isn't made so, and its structure may differ.", "known_errors": "An initial-state shift can have the wrong sign beside a defect: in our first 450 or so defects, r²SCAN's hole added 0.4 to 1.0 eV at a hydroxyl, and took 0.3 to 1.0 eV from a metal with trapped electrons, 0.2 ± 0.1 from a hydride's metal and 0.1 ± 0.2 from an O beside a vacancy. Beside a charged defect that was alone, with no free carriers, the shifts would be roughly 0.2 eV higher for each positive charge and lower for each negative one, which can be 100% of them, and that isn't added. The few drawn atoms leave the zero of the shifts with a hole unsure by about 0.04 eV, or 8% of a shift of 0.5 eV. In five defects' cells, a cutoff of 600 eV or four k-points moved r²SCAN's shifts by at most 0.01 eV, or 2% of their mean size. Between gases, such shifts were within about 5% of those of PySCF with all electrons, though each metal had only two or three gases. No larger cell was tried, and no second code has repeated a film.", "lab_check": "Against hydroxyls' measured O 1s shifts in eight crystalline hydroxides and oxyhydroxides, r²SCAN's were 14% (0.16 eV) off on average, mostly too small, which passes our bar of 25%. LAK's and HSE06's were 12% off. In amorphous InGaZnO₄, ZnGa₂O₄ and ZnAl₂O₄, seven separations of O 1s from a metal's line, less the same in that metal's own oxide, were 92% (0.23 eV) off in r²SCAN, which misses that bar, though the sources themselves scatter by 0.1 to 0.3 eV. The shifts of metal–metal bonds in GaSe and InSe had the right sign and were 33% too small, but are too few for a test. No shift at a vacancy or a hydride was checked.", "series": "XPS shifts: oxygen vacancies in amorphous InGaZnO₄", "cell": {"name": "cell 8, site 121", "atoms_with_no_defect": "In24 Ga24 Zn24 O96", "side_Å": 12.92, "film's_density_g/cm³": 5.84}, "charge": "0", "metals_about_the_vacant_site_in_the_perfect_film": "GaZn2", "atoms_within_4_Å_of_the_defect_or_described_below,_by_their_numbers_in_this_cell,_xyz_in_Å": "the vacant site: 0.00 0.00 0.00; Ga 27: 1.23 0.07 0.80; Zn 70: -1.18 0.70 0.56; Zn 63: -1.01 -0.98 -1.69; O 139: 2.41 0.32 -0.65; O 75: -2.08 0.68 -1.25; O 84: -1.58 -2.37 -0.41; O 94: 1.50 1.68 1.87; O 121: 0.75 -1.56 -2.48; O 85: 2.15 -1.31 1.74; O 95: -2.98 -0.10 1.08; Ga 29: 2.13 -0.47 -2.32; O 73: -1.53 1.86 2.24; Ga 25: -2.95 -1.89 0.68; Zn 66: 0.12 1.40 3.31; O 97: -0.67 1.19 -3.57; Zn 57: 1.14 -1.55 3.37; Ga 44: 3.10 1.97 -1.38; O 76: 1.76 3.23 -1.48", "atoms": [{"line": "O 1s of atom 75", "is": "the most changed O within 4 Å", "neighbours_(and_how_many_O_each_metal_has)": "Zn at 2.02 Å (3 O), Zn at 2.03 Å (4 O), In at 2.16 Å (6 O), In at 2.17 Å (6 O)", "from_the_defect_Å": 2.52, "in_the_perfect_film": "Zn at 1.96 Å (4 O), In at 2.10 Å (6 O), In at 2.11 Å (6 O), Zn at 2.25 Å (5 O)", "moved_from_there_Å": 0.21, "initial-state_shift_in_r²SCAN_eV": -0.11, "of_which_the_change_from_the_perfect_film_eV": 0.41, "shift_with_the_hole_eV": {"r²SCAN": -0.47, "LAK": -0.5, "HSE06": -0.5}}, {"line": "Ga 2p of atom 27", "is": "a metal with a share of the trapped electrons", "neighbours": "O at 1.89, 1.90 and 1.95 Å; nearest metal Zn at 2.50 Å", "from_the_defect_Å": 1.47, "in_the_perfect_film": "O at 1.80, 1.85, 1.87 and 1.88 Å; nearest metal Zn at 3.07 Å", "moved_from_there_Å": 0.37, "s_electrons_gained_in_r²SCAN": 0.1, "initial-state_shift_in_r²SCAN_eV": -0.07, "of_which_the_change_from_the_perfect_film_eV": 0.26, "shift_with_the_hole_eV": {"r²SCAN": -0.54, "LAK": -0.59, "HSE06": -0.59}}, {"line": "Zn 2p of atom 70", "is": "a metal with a share of the trapped electrons", "neighbours": "O at 2.02, 2.05 and 2.08 Å; nearest metal Ga at 2.50 Å", "from_the_defect_Å": 1.48, "in_the_perfect_film": "O at 1.92, 1.96, 1.97 and 2.10 Å; nearest metal Zn at 2.95 Å", "moved_from_there_Å": 0.54, "s_electrons_gained_in_r²SCAN": 0.08, "initial-state_shift_in_r²SCAN_eV": 0.63, "of_which_the_change_from_the_perfect_film_eV": 0.92, "shift_with_the_hole_eV": {"r²SCAN": 0.06, "LAK": 0.03, "HSE06": 0.02}}], "other_atoms_within_4_Å": {"columns": "the atom (and its neighbours), its distance from the defect in Å, its initial-state shift in r²SCAN, and the change in that from the perfect film, in eV", "rows": ["Zn 63 (4 O, was 5 O) 2.20 -0.06 0.54", "O 139 (Ga3) 2.52 0.13 -0.17", "O 84 (InGaZn) 2.87 -0.06 0.28", "O 94 (In2GaZn, was InGaZn) 2.93 0.13 -0.08", "O 121 (GaZn2, was InGaZn2) 3.02 0.04 -0.03", "O 85 (InGaZn2) 3.06 -0.14 -0.14", "O 95 (InGaZn2) 3.18 -0.01 0.21", "Ga 29 (4 O) 3.18 0.16 -0.09", "O 73 (GaZn3) 3.30 0.13 -0.21", "Ga 25 (4 O) 3.57 -0.08 0.12", "Zn 66 (4 O) 3.60 -0.11 0.00", "O 97 (In2Ga) 3.82 -0.36 0.17", "Zn 57 (4 O) 3.88 -0.11 -0.06", "Ga 44 (5 O) 3.92 0.23 0.03", "O 76 (In3Ga, was In2Ga) 3.96 0.18 0.26"]}, "initial-state_shifts_in_r²SCAN_of_the_cell's_95_O": {"mean_change_from_the_perfect_film_of_the_10_within_4_Å_eV": 0.07, "greatest_eV": {"here": 0.93, "at_the_same_sites_in_the_perfect_film": 1.0}, "number_over_+0.8_eV": {"here": 1, "at_the_same_sites_in_the_perfect_film": 1}}, "mean_seconds_for_one_hole_on_16_vCPUs,_with_the_last_two_starting_from_r²SCAN's_orbitals": {"the start in PBEsol": 207, "r²SCAN": 374, "LAK": 445, "HSE06": 2454}, "run_times": ["r²SCAN ground state, with core levels and field gradients, in VASP, 2 runs (167 to 168 atoms): 492 to 680 s each on 16 vCPUs (AMD EPYC).", "single points with a core hole in r²SCAN, then LAK, then HSE06, in VASP, 3 runs (167 atoms): 3,211 to 3,789 s each on 16 vCPUs (AMD EPYC, Intel Xeon).", "LAK ground state, with core levels and field gradients, in VASP (167 atoms): 498 s on 16 vCPUs (Intel Xeon).", "HSE06 ground state, with core levels and field gradients, in VASP (167 atoms): 3,033 s on 16 vCPUs (AMD EPYC)."]}